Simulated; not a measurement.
{"formula": "ScAu2Al", "space_group": "Fm-3m", "property": "Bader charges", "method": {"name": "r²SCAN, with Bader's analysis of the density", "program": "our DFT code", "known_error": "In our tests on over 100 crystals, our DFT code's and VASP's mean charges of an element differed by 0.01 e in the median, and by about 0.3 e at most, in perchlorates, where our DFT code's match a calculation with all the electrons."}, "notes": ["A Bader charge is not an oxidation state: in a salt it's usually smaller, and in an alloy it also counts how the atoms share the space.", "Our own script averages the atoms' charges, and gives any maximum of the density on a bond between two like atoms of a non-metal or metalloid to those atoms.", "Electrons between the atoms, as in an electride, count as an atom's unless the density has a maximum there.", "The values leave out spin–orbit coupling."], "values": {"mean_charges_e": {"Sc": 1.65, "Au": -1.51, "Al": 1.37}, "mean_basin_volumes_Å3": {"Sc": 10.2, "Au": 25.0, "Al": 9.9}}, "structure": {"cell": {"a": 6.549}, "sites": [["Sc", "4a", 0, 0, 0], ["Au", "8c", 0.25, 0.25, 0.25], ["Al", "4b", 0.5, 0.5, 0.5]], "relaxed_in": "r²SCAN", "starting_structure": "a calculated one from the Materials Project"}, "ground_state": {"method": "r²SCAN", "program": "our DFT code", "energy_above_hull_meV_per_atom": 30, "magnetic_order": "none"}, "run_times": {"this_property": ["Our DFT code, r²SCAN single point with Bader charges (4 atoms, 14×14×14 k-mesh): 8 s on 4 vCPUs (AMD EPYC)."]}}